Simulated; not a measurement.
{"formula": "CsPmTiSe4", "space_group": "P2_1/m", "property": "band gap", "method": {"name": "HSE06, without phonons or spin–orbit coupling", "program": "our DFT code", "known_error": "In our tests on six semiconductors with 4f electrons in the core, HSE06's gap was narrower than the measured one, mostly an edge of absorption, by 0.35 eV on average and by up to 0.6."}, "notes": ["HSE06's band edges were sought on its k-mesh, at points where the ground state's bands lie at or near their edges, and where its own levels pointed to a narrower gap. So a place that symmetry doesn't fix is usually taken from those bands, and is only rough.", "Real 4f levels can lie within the gap, and absorb light below it.", "Coordinates of k are in the reciprocal axes of the conventional cell.", "The remaining notes are on the crystal's structure and ground state.", "Pm is calculated as trivalent, with its 4f electrons held in the core, so their moment and levels are left out. Its PAW file is pslibrary's, regenerated with an added f projector that was set by agreement with VASP."], "values": {"band_gap_eV": 2.53, "gap_type": "indirect", "valence_top_at": "near k = (0.33, 0, 0.25)", "conduction_bottom_at": "zone-boundary point k = (0.5, 0, 0)", "least_direct_gap_eV": 2.57, "least_direct_gap_at": "near k = (0.32, 0, 0.03)"}, "structure": {"cell": {"a": 6.85, "b": 7.024, "c": 9.775, "beta": 109.44}, "sites": [["Cs", "2e", 0.2384, 0.25, 0.4401], ["Pm", "2e", 0.2796, 0.25, 0.9552], ["Ti", "2e", 0.7178, 0.25, 0.8303], ["Se", "2e", 0.921, 0.25, 0.6775], ["Se", "2e", 0.9312, 0.25, 0.0732], ["Se", "4f", 0.4789, 0.5085, 0.794]], "relaxed_in": "r²SCAN+rVV10", "starting_structure": "a calculated one from the Alexandria database"}, "ground_state": {"method": "r²SCAN+rVV10", "program": "our DFT code", "energy_above_hull_meV_per_atom": 17, "band_gap_eV": 1.99, "magnetic_order_without_4f_moments": "none"}, "notes_on_the_results": {"notes": ["At their nearest, the two edges' k-points lie 0.19 Å⁻¹ apart."]}, "run_times": {"this_property": ["Our DFT code, HSE06 single point with band energies (14 atoms, 24 k-points, bands at 7 k-points): 5.1 min on 16 vCPUs (Intel Xeon)."]}}